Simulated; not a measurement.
{"material": "Mg₀.₃₁₂₅Zn₀.₆₈₇₅O/ZnO on Mg₀.₃₁₂₅Zn₀.₆₈₇₅O(10−10)", "family": "junctions of wurtzite nitrides and oxides", "design": {"substrate": "Mg0.3125Zn0.6875O", "face": "10-10", "first": "Mg0.3125Zn0.6875O", "second": "ZnO"}, "junction": "Mg₀.₃₁₂₅Zn₀.₆₈₇₅O/ZnO on Mg₀.₃₁₂₅Zn₀.₆₈₇₅O(10−10)", "substrate": "Mg0.3125Zn0.6875O", "face": "10-10", "method": "VASP. Each layer is strained to the substrate's lattice and relaxed in r²SCAN+rVV10. Its band edges are HSE06's, plus the shift that spin–orbit coupling gives the valence edge in r²SCAN. A superlattice of the two, relaxed in r²SCAN, lines them up. An alloy's conduction edge is the centre of its lowest unfolded valley.", "check_against_measurements": {"summary": "Against ten measured wurtzite junctions, all with GaN or ZnO as one side, changes in the barrier for holes were worse than predicting none. That comes from ScAlN on GaN, which missed a second-hand value (Jin et al., 2020, as quoted by Lonergan et al., 2026) by 0.79 eV. Our DFT code gives the same barrier within 0.01, and the cause is unchecked. Scandium was left out of these rules after that was seen. The other nine missed by 0.07 on average, where their measured barriers average only 0.11 and none is over 0.25, so they miss the bar too. Of four barriers for electrons, two came out at about half the measured value, and one at over twice it. Larger barriers are unchecked, and the gaps weren't scored.", "properties": {"barrier for electrons": {"bar": "missed, with only four measured junctions against the six needed, which were 0.18 eV off on barriers that average 0.33", "least_change_taken_as_resolved": "0.35 eV"}, "barrier for holes": {"bar": "missed, with an error in a change of 0.25 eV, or 0.09 without one junction with scandium, where predicting no change has 0.17 and the bar is half of that", "least_change_taken_as_resolved": "0.35 eV"}}, "failed": {"barrier for holes, counting one junction with scandium, which was then left out of the family": "an error in a change of 0.25 eV, against a bar of 0.09 and 0.17 for predicting no change"}}, "limits": "The atoms are at rest and the interfaces abrupt. Each layer is taken as coherent and uniform, whether or not it could be grown so. This method's gaps are mostly too small, by up to about 0.3 eV in cubic III–V compounds, 0.5 in cubic II–VI ones and 0.9 in ZnO, so it can close a narrow gap that is really open. An alloy's small cell can split its top valence bands without any strain, which lifts its valence edge. The small cell also mixes the valleys, so the conduction edge can lie 0.3 eV above the cell's lowest level, and is then uncertain by about 0.1.", "definition": "A barrier is the step in energy that a carrier meets in passing from the first layer into the second, as the mean of the superlattice's two interfaces. For electrons it is the second layer's conduction edge less the first's, and for holes the first layer's valence edge less the second's.", "barriers_eV": {"HSE06": {"electrons": -0.392, "holes": -0.259}, "HSE06 with spin–orbit coupling": {"electrons": -0.392, "holes": -0.262}}, "alignment_as_calculated": "of type I, with both carriers in the second layer, though its smaller barrier is near enough to zero for the method's error to change the type", "first_layer": {"material": "Mg0.3125Zn0.6875O", "cell": "one special quasirandom structure of 32 atoms", "unstrained_a_by_Vegards_law_A": 3.23, "mean_strain_in_plane_percent": 0.0, "strain_along_growth_axis_percent": 0.1, "mean_tensile_stress_in_plane_GPa": 0.5, "mean_bond_lengths_A": {"Mg–O": 1.961, "Zn–O": 1.975}, "band_gap_eV": {"HSE06": 3.143, "HSE06 with spin–orbit coupling": 3.127}, "HSE06_valleys_above_conduction_edge_eV": {"Γ": [0.0], "U": [4.5, 4.51, 4.5], "M": [5.14, 5.14, 5.13], "K": [6.12]}, "r2SCAN_splitting_of_top_two_valence_bands_by_strain_and_the_cells_low_symmetry_eV": 0.034, "structure_before_relaxing": {"cell_A": [[10.418, 0.0, 0.0], [0.0, 6.46, 0.0], [0.0, -3.23, 5.595]], "symbols": ["Mg", "O", "Zn", "O", "Mg", "O", "Zn", "O", "Zn", "O", "Mg", "O", "Mg", "O", "Zn", "O", "Mg", "O", "Zn", "O", "Zn", "O", "Zn", "O", "Zn", "O", "Zn", "O", "Zn", "O", "Zn", "O"], "positions_A": [[1.302, 0.0, 1.865], [3.256, 0.0, 1.865], [3.907, 1.615, 0.932], [0.651, 1.615, 0.932], [1.302, -1.615, 4.662], [3.256, -1.615, 4.662], [3.907, 0.0, 3.73], [0.651, 0.0, 3.73], [1.302, 3.23, 1.865], [3.256, 3.23, 1.865], [3.907, 4.845, 0.932], [0.651, 4.845, 0.932], [1.302, 1.615, 4.662], [3.256, 1.615, 4.662], [3.907, 3.23, 3.73], [0.651, 3.23, 3.73], [6.511, 0.0, 1.865], [8.465, 0.0, 1.865], [9.116, 1.615, 0.932], [5.86, 1.615, 0.932], [6.511, -1.615, 4.662], [8.465, -1.615, 4.662], [9.116, 0.0, 3.73], [5.86, 0.0, 3.73], [6.511, 3.23, 1.865], [8.465, 3.23, 1.865], [9.116, 4.845, 0.932], [5.86, 4.845, 0.932], [6.511, 1.615, 4.662], [8.465, 1.615, 4.662], [9.116, 3.23, 3.73], [5.86, 3.23, 3.73]]}, "structure_after_relaxing": {"cell_A": [[10.418, 0.0, 0.0], [0.0, 6.46, 0.0], [0.0, -3.23, 5.6]], "symbols": ["Mg", "O", "Zn", "O", "Mg", "O", "Zn", "O", "Zn", "O", "Mg", "O", "Mg", "O", "Zn", "O", "Mg", "O", "Zn", "O", "Zn", "O", "Zn", "O", "Zn", "O", "Zn", "O", "Zn", "O", "Zn", "O"], "positions_A": [[1.274, 0.002, 1.874], [3.251, -0.019, 1.861], [3.893, 1.602, 0.935], [0.672, 1.605, 0.927], [1.272, -1.611, 4.665], [3.248, -1.62, 4.666], [3.892, 0.005, 3.731], [0.678, -0.001, 3.733], [1.284, 3.221, 1.873], [3.273, 3.228, 1.865], [3.895, 4.837, 0.93], [0.688, 4.851, 0.929], [1.27, 1.61, 4.66], [3.244, 1.609, 4.681], [3.893, 3.214, 3.738], [0.666, 3.23, 3.744], [6.516, 0.002, 1.867], [8.482, 0.005, 1.863], [9.113, 1.627, 0.934], [5.877, 1.606, 0.939], [6.492, -1.603, 4.671], [8.48, -1.608, 4.665], [9.121, 0.005, 3.727], [5.876, 0.006, 3.722], [6.489, 3.238, 1.855], [8.472, 3.238, 1.862], [9.128, 4.847, 0.938], [5.861, 4.863, 0.942], [6.502, 1.609, 4.682], [8.487, 1.618, 4.67], [9.104, 3.236, 3.724], [5.877, 3.229, 3.735]]}}, "second_layer": {"material": "ZnO", "cell": "four atoms", "unstrained_a_by_Vegards_law_A": 3.228, "mean_strain_in_plane_percent": -0.02, "strain_along_growth_axis_percent": 0.03, "mean_tensile_stress_in_plane_GPa": -0.0, "mean_bond_lengths_A": {"Zn–O": 1.97}, "band_gap_eV": {"HSE06": 2.492, "HSE06 with spin–orbit coupling": 2.473}, "HSE06_valleys_above_conduction_edge_eV": {"Γ": [-0.0], "U": [4.82, 4.82, 4.82], "M": [5.34, 5.34, 5.34], "K": [6.87]}, "r2SCAN_splitting_of_top_two_valence_bands_eV": 0.036, "structure_before_relaxing": {"cell_A": [[5.209, 0.0, 0.0], [0.0, 3.23, 0.0], [0.0, -1.615, 2.796]], "symbols": ["Zn", "O", "Zn", "O"], "positions_A": [[1.302, 0.0, 1.864], [3.256, 0.0, 1.864], [3.907, 1.615, 0.932], [0.651, 1.615, 0.932]]}, "structure_after_relaxing": {"cell_A": [[5.209, 0.0, 0.0], [0.0, 3.23, 0.0], [0.0, -1.615, 2.796]], "symbols": ["Zn", "O", "Zn", "O"], "positions_A": [[1.291, 0.0, 1.864], [3.267, -0.0, 1.864], [3.896, 1.615, 0.932], [0.662, 1.615, 0.932]]}}, "superlattice_before_relaxing": {"cell_A": [[10.418, 0.0, 0.0], [0.0, 6.46, 0.0], [0.0, 0.0, 22.386]], "symbols": ["Mg", "O", "Zn", "O", "Mg", "O", "Zn", "O", "Zn", "O", "Mg", "O", "Mg", "O", "Zn", "O", "Mg", "O", "Zn", "O", "Zn", "O", "Zn", "O", "Zn", "O", "Zn", "O", "Zn", "O", "Zn", "O", "Mg", "O", "Zn", "O", "Mg", "O", "Zn", "O", "Zn", "O", "Mg", "O", "Mg", "O", "Zn", "O", "Mg", "O", "Zn", "O", "Zn", "O", "Zn", "O", "Zn", "O", "Zn", "O", "Zn", "O", "Zn", "O", "Zn", "O", "Zn", "O", "Zn", "O", "Zn", "O", "Zn", "O", "Zn", "O", "Zn", "O", "Zn", "O", "Zn", "O", "Zn", "O", "Zn", "O", "Zn", "O", "Zn", "O", "Zn", "O", "Zn", "O", "Zn", "O", "Zn", "O", "Zn", "O", "Zn", "O", "Zn", "O", "Zn", "O", "Zn", "O", "Zn", "O", "Zn", "O", "Zn", "O", "Zn", "O", "Zn", "O", "Zn", "O", "Zn", "O", "Zn", "O", "Zn", "O", "Zn", "O"], "positions_A": [[1.274, 0.002, 1.874], [3.251, 6.441, 1.861], [3.893, 1.602, 0.935], [0.672, 1.605, 0.927], [1.272, 4.849, 4.665], [3.248, 4.84, 4.666], [3.892, 0.005, 3.731], [0.678, 6.459, 3.733], [1.284, 3.221, 1.873], [3.273, 3.228, 1.865], [3.895, 4.837, 0.93], [0.688, 4.851, 0.929], [1.27, 1.61, 4.66], [3.244, 1.609, 4.681], [3.893, 3.214, 3.738], [0.666, 3.23, 3.744], [6.516, 0.002, 1.867], [8.482, 0.005, 1.863], [9.113, 1.627, 0.934], [5.877, 1.606, 0.939], [6.492, 4.857, 4.671], [8.48, 4.852, 4.665], [9.121, 0.005, 3.727], [5.876, 0.006, 3.722], [6.489, 3.238, 1.855], [8.472, 3.238, 1.862], [9.128, 4.847, 0.938], [5.861, 4.863, 0.942], [6.502, 1.609, 4.682], [8.487, 1.618, 4.67], [9.104, 3.236, 3.724], [5.877, 3.229, 3.735], [1.274, 3.232, 7.475], [3.251, 3.211, 7.461], [3.893, 4.832, 6.536], [0.672, 4.835, 6.527], [1.272, 1.619, 10.265], [3.248, 1.61, 10.266], [3.892, 3.235, 9.332], [0.678, 3.229, 9.333], [1.284, 6.451, 7.474], [3.273, 6.458, 7.465], [3.895, 1.607, 6.531], [0.688, 1.621, 6.53], [1.27, 4.84, 10.26], [3.244, 4.839, 10.281], [3.893, 6.444, 9.339], [0.666, 0.0, 9.344], [6.516, 3.232, 7.468], [8.482, 3.235, 7.463], [9.113, 4.857, 6.534], [5.877, 4.836, 6.539], [6.492, 1.627, 10.271], [8.48, 1.622, 10.265], [9.121, 3.235, 9.327], [5.876, 3.236, 9.322], [6.489, 0.008, 7.455], [8.472, 0.008, 7.463], [9.128, 1.617, 6.538], [5.861, 1.633, 6.542], [6.502, 4.839, 10.283], [8.487, 4.848, 10.27], [9.104, 0.006, 9.324], [5.877, 6.459, 9.336], [1.291, 0.0, 13.065], [3.267, -0.0, 13.065], [3.896, 1.615, 12.133], [0.662, 1.615, 12.133], [1.291, 4.845, 15.861], [3.267, 4.845, 15.861], [3.896, 6.46, 14.93], [0.662, -0.0, 14.93], [1.291, 3.23, 18.657], [3.267, 3.23, 18.657], [3.896, 4.845, 17.726], [0.662, 4.845, 17.726], [1.291, 1.615, 21.454], [3.267, 1.615, 21.454], [3.896, 3.23, 20.522], [0.662, 3.23, 20.522], [1.291, 3.23, 13.065], [3.267, 3.23, 13.065], [3.896, 4.845, 12.133], [0.662, 4.845, 12.133], [1.291, 1.615, 15.861], [3.267, 1.615, 15.861], [3.896, 3.23, 14.93], [0.662, 3.23, 14.93], [1.291, 0.0, 18.657], [3.267, -0.0, 18.657], [3.896, 1.615, 17.726], [0.662, 1.615, 17.726], [1.291, 4.845, 21.454], [3.267, 4.845, 21.454], [3.896, 6.46, 20.522], [0.662, -0.0, 20.522], [6.5, 0.0, 13.065], [8.476, -0.0, 13.065], [9.105, 1.615, 12.133], [5.871, 1.615, 12.133], [6.5, 4.845, 15.861], [8.476, 4.845, 15.861], [9.105, 6.46, 14.93], [5.871, -0.0, 14.93], [6.5, 3.23, 18.657], [8.476, 3.23, 18.657], [9.105, 4.845, 17.726], [5.871, 4.845, 17.726], [6.5, 1.615, 21.454], [8.476, 1.615, 21.454], [9.105, 3.23, 20.522], [5.871, 3.23, 20.522], [6.5, 3.23, 13.065], [8.476, 3.23, 13.065], [9.105, 4.845, 12.133], [5.871, 4.845, 12.133], [6.5, 1.615, 15.861], [8.476, 1.615, 15.861], [9.105, 3.23, 14.93], [5.871, 3.23, 14.93], [6.5, 0.0, 18.657], [8.476, -0.0, 18.657], [9.105, 1.615, 17.726], [5.871, 1.615, 17.726], [6.5, 4.845, 21.454], [8.476, 4.845, 21.454], [9.105, 6.46, 20.522], [5.871, -0.0, 20.522]]}, "superlattice_after_relaxing": {"cell_A": [[10.418, 0.0, 0.0], [0.0, 6.46, 0.0], [0.0, 0.0, 22.386]], "symbols": ["Mg", "O", "Zn", "O", "Mg", "O", "Zn", "O", "Zn", "O", "Mg", "O", "Mg", "O", "Zn", "O", "Mg", "O", "Zn", "O", "Zn", "O", "Zn", "O", "Zn", "O", "Zn", "O", "Zn", "O", "Zn", "O", "Mg", "O", "Zn", "O", "Mg", "O", "Zn", "O", "Zn", "O", "Mg", "O", "Mg", "O", "Zn", "O", "Mg", "O", "Zn", "O", "Zn", "O", "Zn", "O", "Zn", "O", "Zn", "O", "Zn", "O", "Zn", "O", "Zn", "O", "Zn", "O", "Zn", "O", "Zn", "O", "Zn", "O", "Zn", "O", "Zn", "O", "Zn", "O", "Zn", "O", "Zn", "O", "Zn", "O", "Zn", "O", "Zn", "O", "Zn", "O", "Zn", "O", "Zn", "O", "Zn", "O", "Zn", "O", "Zn", "O", "Zn", "O", "Zn", "O", "Zn", "O", "Zn", "O", "Zn", "O", "Zn", "O", "Zn", "O", "Zn", "O", "Zn", "O", "Zn", "O", "Zn", "O", "Zn", "O", "Zn", "O"], "positions_A": [[1.283, 0.005, 1.867], [3.251, 6.437, 1.863], [3.894, 1.601, 0.949], [0.665, 1.607, 0.939], [1.273, 4.855, 4.659], [3.243, 4.841, 4.665], [3.891, 0.005, 3.734], [0.681, 6.461, 3.723], [1.286, 3.223, 1.873], [3.271, 3.23, 1.867], [3.89, 4.834, 0.938], [0.679, 4.854, 0.941], [1.271, 1.608, 4.655], [3.24, 1.608, 4.683], [3.888, 3.213, 3.741], [0.671, 3.232, 3.746], [6.504, 0.001, 1.871], [8.468, 0.005, 1.862], [9.107, 1.625, 0.93], [5.876, 1.606, 0.949], [6.493, 4.859, 4.673], [8.481, 4.855, 4.664], [9.12, 0.008, 3.723], [5.874, 0.007, 3.723], [6.487, 3.242, 1.859], [8.472, 3.239, 1.863], [9.118, 4.85, 0.932], [5.851, 4.866, 0.95], [6.501, 1.611, 4.681], [8.487, 1.621, 4.668], [9.108, 3.239, 3.724], [5.873, 3.232, 3.739], [1.28, 3.236, 7.48], [3.252, 3.208, 7.458], [3.891, 4.831, 6.534], [0.677, 4.832, 6.524], [1.276, 1.617, 10.261], [3.243, 1.611, 10.256], [3.898, 3.23, 9.327], [0.684, 3.232, 9.337], [1.283, 6.453, 7.47], [3.272, 6.46, 7.46], [3.89, 1.605, 6.528], [0.693, 1.629, 6.526], [1.272, 4.844, 10.264], [3.24, 4.839, 10.262], [3.894, 6.45, 9.333], [0.672, -0.0, 9.344], [6.508, 3.232, 7.464], [8.473, 3.236, 7.464], [9.116, 4.855, 6.533], [5.876, 4.837, 6.541], [6.501, 1.624, 10.265], [8.485, 1.623, 10.265], [9.124, 3.236, 9.327], [5.879, 3.233, 9.316], [6.49, 0.013, 7.452], [8.475, 0.01, 7.461], [9.13, 1.622, 6.536], [5.853, 1.636, 6.54], [6.503, 4.842, 10.266], [8.487, 4.85, 10.265], [9.109, 0.007, 9.324], [5.876, 6.462, 9.33], [1.287, -0.0, 13.069], [3.267, -0.001, 13.057], [3.894, 1.613, 12.115], [0.669, 1.614, 12.12], [1.293, 4.843, 15.864], [3.269, 4.843, 15.857], [3.896, 6.458, 14.923], [0.662, -0.001, 14.934], [1.293, 3.228, 18.659], [3.269, 3.227, 18.656], [3.897, 4.842, 17.723], [0.664, 4.843, 17.729], [1.292, 1.619, 21.46], [3.271, 1.611, 21.46], [3.893, 3.23, 20.522], [0.661, 3.228, 20.522], [1.287, 3.228, 13.069], [3.266, 3.227, 13.058], [3.894, 4.842, 12.119], [0.668, 4.845, 12.124], [1.293, 1.613, 15.865], [3.269, 1.613, 15.858], [3.896, 3.227, 14.923], [0.662, 3.228, 14.934], [1.293, -0.002, 18.662], [3.268, -0.003, 18.657], [3.898, 1.612, 17.724], [0.663, 1.612, 17.729], [1.295, 4.839, 21.454], [3.273, 4.84, 21.47], [3.893, 6.451, 20.523], [0.664, -0.001, 20.527], [6.499, 0.001, 13.064], [8.474, 0.002, 13.065], [9.109, 1.616, 12.137], [5.871, 1.615, 12.128], [6.501, 4.844, 15.864], [8.476, 4.845, 15.861], [9.105, 6.46, 14.93], [5.872, -0.001, 14.93], [6.501, 3.229, 18.664], [8.477, 3.23, 18.658], [9.106, 4.845, 17.725], [5.873, 4.844, 17.73], [6.494, 1.619, 21.464], [8.473, 1.617, 21.454], [9.104, 3.232, 20.522], [5.87, 3.232, 20.529], [6.499, 3.229, 13.066], [8.475, 3.231, 13.065], [9.109, 4.847, 12.137], [5.871, 4.844, 12.128], [6.501, 1.613, 15.865], [8.476, 1.615, 15.862], [9.105, 3.23, 14.93], [5.872, 3.229, 14.931], [6.501, -0.002, 18.665], [8.477, -0.001, 18.659], [9.106, 1.614, 17.726], [5.874, 1.613, 17.731], [6.498, 4.842, 21.473], [8.475, 4.846, 21.458], [9.105, 6.461, 20.523], [5.872, -0.002, 20.531]]}, "run_times": ["r²SCAN+rVV10 relaxation of a strained layer in VASP, 2 runs (4 to 32 atoms): 162 to 2,140 s each on 16 vCPUs (AMD EPYC, Intel Xeon).", "r²SCAN and HSE06 levels of a strained layer in VASP, 2 runs (4 to 32 atoms): 446 to 2,636 s each on 16 vCPUs (AMD EPYC, Intel Xeon).", "r²SCAN levels of a strained layer, without and with spin–orbit coupling, in VASP, 2 runs (4 to 32 atoms): 61 to 1,246 s each on 16 vCPUs (AMD EPYC).", "r²SCAN relaxation of the superlattice in VASP (128 atoms): 2,545 s on 60 vCPUs (AMD EPYC)."]}